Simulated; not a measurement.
{"formula": "C16H14MnN3O4", "space_group": "P-1", "property": "relaxed structure and formation energy", "method": {"name": "r²SCAN+rVV10", "program": "dft", "known_error": "On molecular and organic crystals with hydrogen in our tests, none with a Hubbard U, it put 14 formation energies 0.1 eV per atom below their measured enthalpies, and made volumes 5% too small, on average. Its competing phases and elements may have used any of our builds. Put on one zero, their energies agreed within 0.13 meV per atom in nine of ten, but about one magnetic run in fifty ended in another state."}, "notes": ["The hull is built from a list of measured and predicted phases of these elements, in the same method. Most of those were relaxed by a learned potential and then loosely by DFT, which in a few left the potential's cell as it was.", "In our tests the cohesive energies of 22 transition metals missed by 0.4 eV per atom on average, and a compound carries its elements' errors in proportion.", "The formation energy leaves out zero-point energy, which matters with so much hydrogen, and in our tests those of compounds rich in N–H bonds lay 0.06 to 0.19 eV per atom below their measured enthalpies.", "The cohesive energy is relative to free atoms, and not to free molecules.", "An organic compound can lie far above the hull and still keep, since its bonds change only over high barriers.", "The groups are judged by their atoms' distances, and leave out bonds to metals.", "A label such as N1 counts that element's sites, in the structure's order.", "The formation energy is relative to N₂ molecules, H₂ molecules, antiferromagnetic δ-Mn (lower in r²SCAN+rVV10 than its usual form), graphite and O₂ molecules.", "Our list of phases has no other structure of this formula, so none was compared.", "In a crystal of molecules, the gap in r²SCAN+rVV10 was typically 35 to 45% narrower than by G₀W₀ in our tests."], "values": {"formation_energy_eV_per_atom": -0.243, "energy_above_hull_meV_per_atom": 228, "cohesive_energy_eV_per_atom": 5.12, "band_gap_eV": 2.52, "gap_is_direct": true, "least_direct_gap_eV": 2.52, "density_g_per_cm3": 1.63, "volume_Å3_per_atom": 9.83, "magnetic_order": "none", "covalent_groups_of_non_metals_per_formula_unit": {"C13H14N3O": 1, "CO": 3}, "dimensions_of_bonding": 0, "is_polar": false, "nearest_neighbours_Å": {"N–H": 1.04, "H–C": 1.08, "C–O": 1.15, "N–C": 1.29, "C–C": 1.37, "Mn–C": 1.77}, "neighbours": {"N1": "2 C at 1.29 and 1.45 Å (118° apart) and 1 Mn at 2.03 Å", "N2": "2 C at 1.33 and 1.38 Å (106° apart) and 1 Mn at 2.07 Å", "N3": "1 H at 1.04 Å and 2 C at 1.34 and 1.37 Å (C–N–C 108°)", "H1, H2, H3, H5, H6, H7, H8, H9, H10, H11, H12, H13 and H14": "1 C at 1.08 to 1.10 Å", "H4": "1 N at 1.04 Å, facing 1 O at 1.68 Å (N–H···O 162°)", "Mn": "3 C (1 at 1.77, 1 at 1.78 and 1 at 1.79 Å), 2 N at 2.03 and 2.07 Å and 1 O at 2.05 Å [MnC₃N₂O octahedron, uneven bonds, angles 84 to 96°]", "C1": "2 H at 1.09 and 1.10 Å (107° apart) and 2 C at 1.49 and 1.53 Å (C–C–C 115°)", "C2": "2 H at 1.09 and 1.10 Å (109° apart), 1 N at 1.45 Å and 1 C at 1.53 Å (N–C–C 109°)", "C3": "2 C at 1.37 and 1.49 Å and 1 N at 1.38 Å", "C4 and C5": "1 H at 1.08 to 1.09 Å, 1 N at 1.29 to 1.37 Å and 1 C at 1.37 to 1.43 Å (N–C–C 107 to 124°)", "C6": "1 H at 1.08 Å and 2 N at 1.33 and 1.34 Å (N–C–N 111°)", "C7, C11 and C13": "1 O at 1.15 to 1.16 Å and 1 Mn at 1.77 to 1.79 Å (O–C–Mn 176 to 178°)", "C8": "1 O at 1.31 Å and 2 C at 1.40 and 1.43 Å", "C9 and C14": "3 C at 1.39 to 1.50 Å", "C10, C12 and C15": "1 H at 1.09 Å and 2 C at 1.38 to 1.40 Å (C–C–C 120 to 122°)", "C16": "3 H at 1.09 Å and 1 C at 1.50 Å", "O1": "1 C at 1.31 Å and 1 Mn at 2.05 Å (C–O–Mn 118°)", "O2, O3 and O4": "1 C at 1.15 to 1.16 Å"}, "lowest_mixture_of_other_formulas": [{"formula": "NH3·H2O", "space_group": "Pbca", "share_of_atoms": 0.461, "formation_energy_eV_per_atom": -0.675}, {"formula": "C", "share_of_atoms": 0.419}, {"formula": "Mn3O4", "space_group": "I4_1/amd", "share_of_atoms": 0.061, "formation_energy_eV_per_atom": -2.125}, {"formula": "NH3", "space_group": "P2_13", "share_of_atoms": 0.035, "formation_energy_eV_per_atom": -0.365, "structure_is_from": "the Materials Project"}, {"formula": "NH4CH2O2N", "space_group": "Ibam", "share_of_atoms": 0.024, "formation_energy_eV_per_atom": -0.731, "structure_is_from": "the Materials Project"}], "energy_above_that_mixture_meV_per_atom": 228}, "structure": {"cell": {"a": 7.115, "b": 8.969, "c": 12.779, "alpha": 107.67, "beta": 104.1, "gamma": 92.86}, "sites": [["N", "2i", 0.0128, 0.222, 0.1468], ["N", "2i", 0.1469, 0.4404, 0.3636], ["N", "2i", 0.1536, 0.6684, 0.4938], ["H", "2i", 0.0024, 0.6019, 0.1571], ["H", "2i", 0.0159, 0.7919, 0.3821], ["H", "2i", 0.0258, 0.6679, 0.9792], ["H", "2i", 0.15, 0.7472, 0.5719], ["H", "2i", 0.1834, 0.5291, 0.8367], ["H", "2i", 0.2066, 0.3817, 0.1225], ["H", "2i", 0.2241, 0.8656, 0.9929], ["H", "2i", 0.2674, 0.4764, 0.5419], ["H", "2i", 0.2592, 0.0786, 0.6385], ["H", "2i", 0.3753, 0.1381, 0.0474], ["H", "2i", 0.3692, 0.3884, 0.7137], ["H", "2i", 0.4048, 0.6841, 0.2661], ["H", "2i", 0.4574, 0.5392, 0.1513], ["H", "2i", 0.4806, 0.651, 0.0093], ["Mn", "2i", 0.1902, 0.2092, 0.2936], ["C", "2i", 0.0242, 0.501, 0.817], ["C", "2i", 0.0499, 0.3575, 0.1112], ["C", "2i", 0.0624, 0.5418, 0.3089], ["C", "2i", 0.0664, 0.6837, 0.3904], ["C", "2i", 0.1421, 0.8768, 0.912], ["C", "2i", 0.2001, 0.5215, 0.4747], ["C", "2i", 0.2063, 0.0063, 0.2283], ["C", "2i", 0.1844, 0.9796, 0.7583], ["C", "2i", 0.2198, 0.9982, 0.8766], ["C", "2i", 0.281, 0.0945, 0.7285], ["C", "2i", 0.3282, 0.1932, 0.4262], ["C", "2i", 0.3451, 0.1291, 0.9581], ["C", "2i", 0.4125, 0.2688, 0.2695], ["C", "2i", 0.3948, 0.229, 0.8105], ["C", "2i", 0.4271, 0.2457, 0.9265], ["C", "2i", 0.4806, 0.3555, 0.7752], ["O", "2i", 0.0676, 0.8593, 0.6787], ["O", "2i", 0.2122, 0.8735, 0.1877], ["O", "2i", 0.4197, 0.175, 0.5081], ["O", "2i", 0.4381, 0.6952, 0.7434]], "relaxed_in": "r²SCAN+rVV10", "before_relaxation": {"source": "a measured one from the Crystallography Open Database", "space_group": "P-1", "cell": {"a": 7.426, "b": 9.004, "c": 13.078, "alpha": 108.49, "beta": 104.06, "gamma": 93.36}, "sites": [["N", "2i", 0.0041, 0.2224, 0.1485], ["N", "2i", 0.1341, 0.4444, 0.3628], ["N", "2i", 0.145, 0.6757, 0.491], ["H", "2i", 0.0024, 0.5922, 0.163], ["H", "2i", 0.0184, 0.7799, 0.3766], ["H", "2i", 0.0198, 0.6665, 0.9658], ["H", "2i", 0.146, 0.736, 0.5497], ["H", "2i", 0.1639, 0.5233, 0.8315], ["H", "2i", 0.1809, 0.382, 0.1261], ["H", "2i", 0.2102, 0.8678, 0.9804], ["H", "2i", 0.2432, 0.4893, 0.5291], ["H", "2i", 0.2756, 0.0803, 0.6586], ["H", "2i", 0.3726, 0.1394, 0.0358], ["H", "2i", 0.398, 0.3947, 0.7413], ["H", "2i", 0.4223, 0.6948, 0.2611], ["H", "2i", 0.4311, 0.5624, 0.1476], ["H", "2i", 0.4916, 0.6653, 0.0131], ["Mn", "2i", 0.1696, 0.2109, 0.2933], ["C", "2i", 0.0257, 0.4997, 0.8144], ["C", "2i", 0.0441, 0.358, 0.1147], ["C", "2i", 0.0569, 0.5459, 0.3096], ["C", "2i", 0.0629, 0.6888, 0.3894], ["C", "2i", 0.1465, 0.8761, 0.9105], ["C", "2i", 0.1852, 0.5289, 0.4719], ["C", "2i", 0.1896, 0.0055, 0.2266], ["C", "2i", 0.1933, 0.9792, 0.7623], ["C", "2i", 0.2243, 0.9978, 0.8773], ["C", "2i", 0.2893, 0.0939, 0.7353], ["C", "2i", 0.301, 0.1946, 0.4245], ["C", "2i", 0.3473, 0.1295, 0.959], ["C", "2i", 0.3897, 0.2702, 0.2726], ["C", "2i", 0.4038, 0.2269, 0.8174], ["C", "2i", 0.4313, 0.2438, 0.9301], ["C", "2i", 0.495, 0.352, 0.7846], ["O", "2i", 0.0791, 0.8575, 0.682], ["O", "2i", 0.2043, 0.876, 0.1853], ["O", "2i", 0.3872, 0.1764, 0.5034], ["O", "2i", 0.4654, 0.6961, 0.7374]]}}, "measured": ["Measured at 100 K: a = 7.426 Å, b = 9.004 Å, c = 13.078 Å, α = 108.49°, β = 104.06° and γ = 93.36° (Marake et al., Acta Crystallographica C, 2015; COD 2019950). The relaxed volume is 6.1% smaller. In the measured cell, the relaxed fractional coordinates put every atom but H within 0.24 Å of its measured place, and every H within 0.36 Å. A measured place of H is often rough, above all where it was found with X-rays, which hardly see H and put it too near the atom that it is bonded to."], "notes_on_the_results": {"notes": ["DFT reaches this structure both by itself and after a learned potential has taken the relaxation's first steps. No distortion of lower symmetry was looked for, except any that an order of spins or orbitals brings, so the crystal may be unstable against one.", "Its volume ends 6% smaller than in the measured structure from which it began. The calculation leaves out thermal and zero-point expansion.", "The strongest bonds, judged by their lengths, form separate MnC₁₆O₄N₃H₁₄ groups, and the shortest contact between those is H–O at 1.68 Å. Between atoms other than H it is N–O at 2.69 Å.", "No moments survive from a start with parallel spins.", "The band gap is direct, at the zone-boundary point k = (0.5, 0, −0.5). The valence bands are as high at the zone-boundary point k = (0.5, 0.5, −0.5), to within 0.01 eV. Here k is in the reciprocal axes of the conventional cell."]}, "run_times": {"relaxation_and_ground_state": ["The learned potential PET-OMat, first guess at the structure, which DFT may not use (76 atoms): 55 s on 4 vCPUs (AMD EPYC).", "r²SCAN+rVV10 single point, 2 runs (76 atoms, spin-polarised): 25 s (12 k-points) and 25 s (18 k-points) on 16 vCPUs (AMD EPYC).", "r²SCAN+rVV10 relaxation, 5 runs (76 atoms): from 17 s (18 k-points, 2 steps) to 70 s (12 k-points, 19 steps) on 16 vCPUs, summing to 3.5 min.", "r²SCAN+rVV10 single point with band energies, 3 runs (76 atoms, 18 k-points): from 26 s (bands at 30 k-points) to 47 s (bands at 87 k-points) on 16 vCPUs (AMD EPYC), summing to 1.7 min.", "Together these used 1.7 vCPU-hours."]}}